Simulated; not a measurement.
{"material": "amorphous Al₄₈Ge₄₀Zr₁₂ oxide", "nominal_atomic_percent": {"Al": 17.39, "Ge": 14.49, "O": 63.77, "Zr": 4.35}, "how_its_cells_were_made": "The learned potential PET-MAD-S 1.6 cooled 6 melts of about 101 atoms (starting temperature 3200 to 3600 K) at 70 to 79 K/ps, with its pressure corrected to DFT's, to 45% of their starting temperature, and then to 300 K in a few ps. VASP, in r²SCAN+rVV10 without spin, then relaxed each glass's atoms and volume at 0 K. Springs kept the hot anions from pairing. So fast a quench leaves more disorder than a real glass has, and the composition may really crystallise or unmix.", "cell": "Number 2 of 6. One cell's values scatter about the glass's.", "atoms_in_the_cell": {"Al": 18, "Ge": 14, "O": 65, "Zr": 5}, "structure": {"method": "A learned potential's quench, last relaxed in r²SCAN+rVV10 by our DFT code.", "cubic_cell_side_angstrom": 10.708, "positions_angstrom": {"Al": [[4.66, 1.36, 3.71], [9.89, 6.31, 9.12], [3.01, 6.49, 6.24], [1.11, 3.91, 9.65], [3.16, 0.38, 0.96], [3.51, 8.02, 10.29], [8.98, 1.82, 1.26], [8.21, 4.48, 0.02], [10.48, 4.94, 1.49], [6.87, 4.04, 8.29], [6.17, 2.91, 1.69], [1.76, 6.76, 8.63], [4.15, 4.25, 3.99], [3.32, 9.7, 3.47], [3.8, 3.69, 7.22], [2.43, 1.18, 5.48], [10.61, 6.22, 6.15], [2.52, 5.67, 1.14]], "Ge": [[5.83, 6.01, 0.25], [6.53, 9.52, 7.3], [7.3, 10.35, 4.3], [10.52, 9.32, 9.67], [7.78, 10.3, 10.0], [0.41, 10.19, 1.94], [0.69, 7.53, 3.33], [2.01, 3.0, 2.62], [7.57, 6.65, 6.71], [3.91, 6.97, 3.5], [10.03, 1.16, 5.06], [3.48, 9.27, 7.25], [4.29, 3.39, 10.04], [9.64, 4.12, 4.1]], "O": [[3.33, 5.35, 7.5], [8.94, 10.52, 4.9], [2.85, 0.6, 9.88], [4.32, 4.98, 0.11], [3.73, 9.37, 0.66], [10.4, 8.82, 2.71], [7.66, 10.6, 8.21], [7.46, 2.56, 7.11], [8.74, 1.02, 10.33], [2.08, 10.39, 2.39], [2.29, 10.52, 6.91], [2.33, 8.14, 3.78], [10.5, 7.13, 4.71], [0.96, 6.32, 2.08], [2.87, 8.33, 8.63], [6.84, 5.09, 6.88], [0.22, 2.51, 9.13], [6.92, 7.88, 7.79], [0.22, 7.75, 9.06], [4.49, 0.26, 2.32], [1.39, 6.86, 6.83], [5.31, 3.01, 3.24], [4.72, 8.56, 3.43], [9.42, 5.79, 0.0], [0.6, 5.3, 8.73], [9.24, 6.45, 7.4], [2.69, 2.31, 6.86], [4.8, 3.64, 5.67], [6.82, 4.55, 1.28], [10.66, 10.66, 8.59], [7.13, 9.57, 2.79], [10.16, 0.87, 2.09], [0.41, 3.7, 2.98], [10.33, 4.58, 5.61], [3.7, 0.18, 4.75], [9.4, 3.49, 0.94], [2.39, 6.66, 10.31], [5.16, 3.42, 8.46], [6.57, 9.44, 5.59], [2.99, 2.51, 4.1], [3.06, 4.42, 2.46], [9.28, 5.4, 2.82], [7.7, 4.41, 4.31], [5.1, 2.33, 0.39], [7.66, 7.05, 5.03], [2.73, 3.26, 9.24], [8.29, 3.49, 9.22], [4.95, 10.05, 7.82], [6.63, 7.07, 1.56], [3.71, 6.84, 1.78], [6.31, 1.14, 4.56], [7.42, 1.81, 1.93], [8.86, 8.94, 10.18], [2.33, 1.97, 1.29], [0.83, 9.66, 0.31], [5.33, 5.72, 3.66], [3.14, 5.76, 4.65], [1.26, 4.44, 0.58], [6.29, 10.18, 0.03], [5.2, 7.56, 10.35], [6.88, 5.38, 9.66], [3.87, 8.01, 6.13], [10.21, 1.66, 6.72], [9.04, 2.44, 4.35], [0.94, 0.9, 4.59]], "Zr": [[1.75, 1.19, 8.48], [7.33, 6.15, 3.29], [6.75, 3.04, 5.33], [9.12, 1.79, 8.33], [5.62, 8.99, 1.48]]}}, "density": {"method": "The volume that VASP's r²SCAN+rVV10 gave after the learned potential's quench.", "known_error": "It was 4% from the measured density (root mean square) in 45 oxide glasses and dense films.", "g_per_cm3": 4.06}, "thermal_conductivity": {"method": "Calculated by the harmonic theory of Allen and Feldman, in r²SCAN+rVV10 without spin, by our plane-wave PAW DFT code. That relaxed the cell's atoms again at its volume, to 0.003 eV/Å, and found its force constants by perturbation theory, at 500 eV and Γ. They were interpolated to 4×4×4 wavevectors, with the long-ranged forces of the Born charges. A mode's diffusivity sums its couplings to the others by the heat flux, and we gave that sum's delta function a Gaussian's standard deviation of 1.3 meV, which is four spacings of the lower half of the modes. The modes have Bose–Einstein statistics, and the structure is frozen at every temperature. Anharmonicity, the long free paths of sound waves, any electrons' heat and a film's interfaces are left out.", "known_error": "It usually reads low, and it failed its check on films. For about 55 bulk oxide glasses at room temperature, it gave a median 0.8 of the measured value, and 0.65 to 1.1 for eight in ten. About a quarter of those were measured as diffusivities, which we multiplied by our own heat capacities. For 19 oxide and nitride films the median was 0.8 too, but that range was 0.5 to 1.6, and it predicted the changes between one laboratory's films no better than assuming none. In–Zn and In–Ga–Zn oxides read 0.45 to 0.75, and no oxide of Hf or Zr could be checked. Other temperatures are nearly unchecked, and the cold values can be much lower still, as Si₃N₄'s was at 100 K.", "at_300_k_w_per_m_k": 0.962, "along_x_y_and_z_at_300_k_w_per_m_k": [0.918, 0.973, 0.996], "by_temperature_w_per_m_k": {"100 K": 0.447, "150 K": 0.642, "200 K": 0.784, "250 K": 0.887, "300 K": 0.962, "400 K": 1.06, "500 K": 1.12, "600 K": 1.15}}, "dielectric_response": {"method": "Perturbation theory in r²SCAN+rVV10 by our DFT code, on a shifted 2×2×2 mesh, with the ions' part from the harmonic modes at Γ. One soft mode can dominate that part in a cell.", "known_error": "These weren't themselves checked against measurements. In 356 oxide cells both constants were a median 2% above those of a method in VASP, whose static constant erred by about 25% against measured oxides. That one was 1.6 to 1.8 times too high for five of nine films with much La or Zr, and only 0.4 to 0.6 of the four highest measured constants, those of Nb₂O₅, SrTa₂O₆, LaLuO₃ and a bismuth borate.", "electronic_dielectric_constant": 3.17, "static_dielectric_constant": 9.25, "mean_born_charges_e": {"Al": 2.88, "Ge": 3.44, "O": -1.91, "Zr": 4.78}}, "run_times": ["r²SCAN+rVV10 relaxation, perturbation theory with a field and Allen–Feldman sums in our DFT code (102 atoms): 541 s on 16 vCPUs (AMD EPYC)."]}